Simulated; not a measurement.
{"formula": "VRh", "space_group": "Cmmm", "property": "magnetocrystalline anisotropy and orbital moments", "method": {"name": "r²SCAN with spin–orbit coupling, in the projected form, by second variation, summed by tetrahedra", "program": "dft", "known_error": "On 20 ferromagnetic metals in our tests, given their measured structures and orders, it had the measured easy direction for 16 and the anisotropy constant within a factor of two for 10, but another order can reverse its sign. r²SCAN has no unique form for spins that can tilt. On 60 random magnets with small cells, in the DFT code but with smearing, older PAW data and coarser k-meshes, the spin–orbit part in its multicollinear form, which we trust less, differed from the projected form's by a median of 21%, and had the other sign for 6. In the projected form, second variation came within 10% of self-consistent runs for 56 of the 58 of those that had both."}, "notes": ["In the calculated order, spins are opposed in all of the V1–V3 pairs at 2.49 Å and in none of the V1–V1 pairs at 2.78 Å. An element's sites are numbered as they come in the structure. The real crystal's pattern can be another.", "The anisotropy is for 0 K, and includes the dipolar energy. We haven't tested the orbital moments against measurements.", "The remaining notes are on the crystal's structure and ground state.", "A crystal with this formula and space group has been made, but this one began from another, predicted structure, and needn't have the same arrangement of atoms."], "caution": "The crystal's structure or ground state is in some doubt; see the notes after the results.", "structure": {"cell": {"a": 6.927, "b": 11.267, "c": 2.781}, "sites": [["V", "2a", 0, 0, 0], ["V", "2b", 0.5, 0, 0], ["V", "4i", 0, 0.2213, 0], ["Rh", "8q", 0.2225, 0.3712, 0.5]], "relaxed_in": "r²SCAN", "starting_structure": "a guess, made by putting other elements into another crystal's structure, and relaxing or resizing it with learned potentials"}, "values": {"anisotropy_constant_MJ_per_m3": 0.032, "anisotropy_energy_meV_per_magnetic_atom": 0.0055, "easy_axis": "a", "hard_axis": "b", "direction_is_clear_of_the_k_point_error": false, "orbital_moments_μB": {"spins along a": {"V1": -0.007, "V2": 0.004, "V3": -0.006, "Rh": 0.002}, "spins along c": {"V1": -0.004, "V2": -0.013, "V3": -0.009, "Rh": 0.007}}}, "ground_state": {"method": "r²SCAN", "program": "dft", "energy_above_hull_meV_per_atom": 19, "magnetic_order": "antiferromagnetic"}, "notes_on_the_results": {"notes": ["Spin–orbit coupling is added to the collinear state by second variation. In r²SCAN the spin moments within atomic spheres are V1 ±0.81, V2 ±0.77, V3 ±0.83, Rh ±0.04 μB.", "The easiest direction comes out as a. Spins along c cost 0.0055 meV per magnetic atom more, and along b, the hardest, 0.0244. The barrier between the first two is K = 0.0324 MJ/m³, to within about 0.0274 from the k-points and how they are summed. K is too near its error, so which direction is easier isn't settled.", "In meV per magnetic atom, the energy along c less that along a is made of +0.0133 from spin–orbit coupling in second variation with smearing, −0.0012 from removing the smearing and −0.0066 from the dipolar fields between the atoms (without a sample's shape). Half the change in each element's spin–orbit energy is V +0.0076, Rh +0.0064. That splits what two elements cause together equally between them, and would add up to the first part if second order were exact.", "Orbital moments are means over a site's atoms, projected on orthogonalised (Löwdin) atomic orbitals, in second variation, and positive where parallel to the atom's spin.", "The dipolar part is summed over the spin density of the run without spin–orbit coupling. It leaves out each atom's field on itself, taking an atom to be all the points that lie nearest to it. With touching spheres as the atoms, it would be −0.0069 meV per magnetic atom, in place of −0.0066.", "In its projected form, r²SCAN sees the spin density only along the direction that is being tested, so a tilt of the spins away from that direction has no exchange field.", "The finest k-mesh has 1,872 points. The directions' energies are summed on it by tetrahedra, which have no smearing but converge more slowly with the k-mesh. The density, the spin and orbital moments and the elements' shares have a Gaussian smearing of 0.1 eV. The PAW data and the cutoff, of 495 eV, are the defaults of the DFT code.", "The remaining notes are on the crystal's structure and ground state.", "The crystal lies 19 meV per atom above another structure of this formula, one from the Materials Project in space group Cmmm too but with its atoms arranged differently.", "DFT often gives a metal weak moments that the real one lacks, so this one's may not be real."]}, "run_times": {"this_property": ["r²SCAN single point (16 atoms, 234 k-points, spin-polarised): 46 s on 8 vCPUs (Intel Xeon).", "NumPy and SciPy, dipolar sum over the spin density: 7 s on 8 vCPUs (Intel Xeon).", "r²SCAN single point with force-theorem magnetic anisotropy, continued from the converged state (16 atoms, 234 k-points, 1,872-point k-mesh for the non-self-consistent bands, spin-polarised): 14 min on 8 vCPUs (Intel Xeon).", "Together these used 2.0 vCPU-hours."]}}